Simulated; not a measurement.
{"formula": "MgTiAu4", "space_group": "P4/mmm", "property": "Bader charges", "method": {"name": "r²SCAN, with Bader's analysis of the density", "program": "our DFT code", "known_error": "In our tests on over 100 crystals, our DFT code's and VASP's mean charges of an element differed by 0.01 e in the median, and by about 0.3 e at most, in perchlorates, where our DFT code's match a calculation with all the electrons."}, "notes": ["Sites are numbered by element in the order of the structure's list, and are given only where an element's atoms differ by 0.05 e or more.", "A Bader charge is not an oxidation state: in a salt it's usually smaller, and in an alloy it also counts how the atoms share the space.", "Our own script averages the atoms' charges, and gives any maximum of the density on a bond between two like atoms of a non-metal or metalloid to those atoms.", "Electrons between the atoms, as in an electride, count as an atom's unless the density has a maximum there.", "The values leave out spin–orbit coupling."], "caution": "The crystal's structure or ground state is in some doubt; see the notes after the results.", "values": {"mean_charges_e": {"Mg": 1.65, "Ti": 1.59, "Au": -0.81}, "charges_of_unlike_sites_e": {"Au1": -0.77, "Au2": -0.85}, "mean_basin_volumes_Å3": {"Mg": 5.5, "Ti": 9.9, "Au": 22.0}}, "structure": {"cell": {"a": 3.429, "c": 8.78}, "sites": [["Mg", "1a", 0, 0, 0], ["Ti", "1d", 0.5, 0.5, 0.5], ["Au", "2g", 0, 0, 0.3422], ["Au", "2h", 0.5, 0.5, 0.1627]], "relaxed_in": "r²SCAN", "starting_structure": "a calculated one from the Alexandria database"}, "ground_state": {"method": "r²SCAN", "program": "our DFT code", "energy_above_hull_meV_per_atom": 55, "magnetic_order": "antiferromagnetic"}, "notes_on_the_results": {"notes": ["The remaining notes are on the crystal's structure and ground state.", "The crystal lies 55 meV per atom above another structure of this formula, one built by analogy with a form of MgPdAu₄, in space group Cmmm.", "Only some starts reach its moments, and DFT often gives such a metal moments that the real one lacks, so this one's may not be real."]}, "run_times": {"this_property": ["Our DFT code, r²SCAN single point with Bader charges (12 atoms, 392 k-points, spin-polarised): 31 s on 16 vCPUs (AMD EPYC)."]}}